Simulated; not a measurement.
{"series": "Loss of iPr from Hf(iPr)Z3 as a radical, in the gas", "what_changes": "the ligand Z, which stays", "about": "These values are gathered from the members' own records, and the series may have further members that aren't given here. A pair of members is compared in the methods that have both. The methods disagree on it if two put it in opposite orders, each by more than any stated margin, and it's otherwise too close to tell if one is within that margin. Signs are counted likewise. A percentage is null where the mean size is within the margin. Agreement between methods doesn't show that they're right.", "quantities": [{"quantity": "the reaction's enthalpy at 298 K, in kJ/mol", "methods_and_checks": ["Single points, in Gaussian bases, on PBE0-D3(BJ) structures, with shared vibrational and spin–orbit terms. CCSD(T) is in a triple-zeta basis, with MP2's correction to quadruple zeta. A member may never have been made. The check that follows covers only the members that are marked as within it. On 30 measured transition metals' bond enthalpies (nearly all to F, Cl or methyl, and none of them to Zr or Hf), ωB97M-V is off by a mean of 18 kJ/mol (4.8%), and passes the marks that were set beforehand."], "members": [{"member": "Hf(iPr)4 (Z = iPr, isopropyl)", "ωB97M-V": 313.0, "PBE0-D3(BJ)": 291.7, "r²SCAN-D4": 275.7, "ωB97M(2)": 312.7, "CCSD(T)": 311.5}, {"member": "Hf(iPr)Cl3 (Z = Cl)", "ωB97M-V": 286.7, "PBE0-D3(BJ)": 276.0, "r²SCAN-D4": 264.8, "ωB97M(2)": 293.6, "CCSD(T)": 289.8}, {"member": "Hf(iPr)(NMe2)3 (Z = NMe2, dimethylamido)", "ωB97M-V": 297.4, "PBE0-D3(BJ)": 276.0, "r²SCAN-D4": 260.7, "ωB97M(2)": 298.9, "CCSD(T)": 294.0}, {"member": "Hf(iPr)(OMe)3 (Z = OMe, methoxo)", "ωB97M-V": 282.9, "PBE0-D3(BJ)": 265.3, "r²SCAN-D4": 252.4, "ωB97M(2)": 284.3, "CCSD(T)": 282.2}], "agreement": {"margin": 4.0, "all methods": {"on_each_member's_sign": {"agree": 4, "disagree": 0}, "on_each_pair's_order": {"agree": 4, "disagree": 1, "too_close_to_tell": 1}}, "PBE0-D3(BJ) against ωB97M-V": {"on_each_member's_sign": {"agree": 4, "disagree": 0}, "on_each_pair's_order": {"agree": 4, "disagree": 0, "too_close_to_tell": 2}, "mean_difference": -17.7, "mean_absolute_difference_as_percent_of_the_mean_size": 6.0, "mean_absolute_difference_in_changes_between_members_as_percent_of_their_mean_size": 35.4}, "r²SCAN-D4 against ωB97M-V": {"on_each_member's_sign": {"agree": 4, "disagree": 0}, "on_each_pair's_order": {"agree": 4, "disagree": 1, "too_close_to_tell": 1}, "mean_difference": -31.6, "mean_absolute_difference_as_percent_of_the_mean_size": 10.7, "mean_absolute_difference_in_changes_between_members_as_percent_of_their_mean_size": 51.9}, "ωB97M(2) against ωB97M-V": {"on_each_member's_sign": {"agree": 4, "disagree": 0}, "on_each_pair's_order": {"agree": 5, "disagree": 0, "too_close_to_tell": 1}, "mean_difference": 2.38, "mean_absolute_difference_as_percent_of_the_mean_size": 0.9, "mean_absolute_difference_in_changes_between_members_as_percent_of_their_mean_size": 21.5}, "CCSD(T) against ωB97M-V": {"on_each_member's_sign": {"agree": 4, "disagree": 0}, "on_each_pair's_order": {"agree": 5, "disagree": 0, "too_close_to_tell": 1}, "mean_difference": -0.625, "mean_absolute_difference_as_percent_of_the_mean_size": 0.7, "mean_absolute_difference_in_changes_between_members_as_percent_of_their_mean_size": 20.1}}}, {"quantity": "the length of the bond that breaks, in Å", "methods_and_checks": ["Relaxed in PBE0-D3(BJ), in the DFT code. On 33 measured gas-phase bond lengths, PBE0-D3(BJ) is off by a mean of 0.009 Å (0.5%), and passes the marks that were set beforehand."], "members": [{"member": "Hf(iPr)4 (Z = iPr, isopropyl)", "PBE0-D3(BJ)": 2.214}, {"member": "Hf(iPr)Cl3 (Z = Cl)", "PBE0-D3(BJ)": 2.167}, {"member": "Hf(iPr)(NMe2)3 (Z = NMe2, dimethylamido)", "PBE0-D3(BJ)": 2.251}, {"member": "Hf(iPr)(OMe)3 (Z = OMe, methoxo)", "PBE0-D3(BJ)": 2.228}]}]}